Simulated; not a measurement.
{"material": "amorphous Hf₃₉Y₂₃Ta₂₂Zr₁₆ oxide", "family": "amorphous high-κ oxides", "design": {"base": "Hf", "second": "Zr", "second_percent": 16, "third": "Ta", "third_percent": 22, "fourth": "Y", "fourth_percent": 23, "nitrogen": 0}, "nominal_atomic_percent": {"Hf": 13.02, "O": 66.61, "Ta": 7.35, "Y": 7.68, "Zr": 5.34}, "method": "One cell of this glass, which learned potentials quenched from the melt and DFT then relaxed. One cell's values scatter about the glass's. Springs kept the hot anions from pairing. So fast a quench leaves more disorder than a real glass has, and the composition may really crystallise or unmix. VASP then calculated the cells in r²SCAN+rVV10 at one k-point, without spin. A cell counts as relaxed if no force is over 0.15 eV/Å. A learned potential proposes how the ions follow a strain or a field, and directions in which it slides are pinned. That can leave one cell's modulus a fifth too high. The moduli are Voigt's averages, an upper bound. Neighbours are counted within 1.32 times the cation's usual distance to its three nearest anions, and their means are over the cations. The mean bond length averages each kind of bond's median. The formation energy is from the elements' crystals and molecules, whose runs had their own cutoff and k-meshes, with no correction. The electrons' responses are plain r²SCAN's. The spectrum is of independent electrons on a finer mesh, with the empty bands raised by HSE06's shift. Tauc's line is fitted where α is 30,000 to 200,000 per cm, and no gap is given where it ends well below the cells' lowest transitions. The index is at 633 nm, from ε∞ in a finite field, with that spectrum's dispersion.", "check_against_measurements": {"summary": "Against measurements on dense films and bulk glasses of oxides and oxynitrides, this method's mean error, and its root-mean-square error in a change, were: density 1% low and 5% (45 cases); Young's modulus 18% low and 21% (29 cases); index 1% high and 3% (34 cases); dielectric constant κ 3% low and 37% (76 cases); Tauc gap 13% low and 23% (31 cases, and 1 with no value). Over amorphous materials of all sorts, they were 1% high and 2% for 50 bond lengths, and 1% high and 13% for 53 coordination numbers. No formation energy or thermal conductivity was compared.", "properties": {"density": {"bar": "met", "least_change_taken_as_resolved": "12%"}, "Young's modulus": {"bar": "missed, with an error in a change of 21% (23% among films), against a bar of 11% and 64% for predicting no change", "least_change_taken_as_resolved": "26%"}, "refractive index": {"bar": "missed, with an error in a change of 4.1% among films, against a bar of 3.5% and 19% for predicting no change", "least_change_taken_as_resolved": "7%"}, "dielectric constant κ": {"bar": "missed, with an error in a change of 37% (45% among films), against a bar of 15% and 90% for predicting no change", "least_change_taken_as_resolved": "57%"}, "Tauc gap": {"bar": "missed, with an error in a change of 23%, against a bar of 9% and 39% for predicting no change", "least_change_taken_as_resolved": "26%"}, "mean bond length": {"bar": "missed, with an error in a change of 2.7% among films, against a bar of 2% and 22% for predicting no change", "least_change_taken_as_resolved": "4%"}, "mean coordination number": {"bar": "missed, with an error in a change of 13% (15% among films), against a bar of 10% and 69% for predicting no change", "least_change_taken_as_resolved": "17%"}}}, "atoms_in_the_cell": {"Hf": 13, "O": 68, "Ta": 8, "Y": 8, "Zr": 5}, "density_g_per_cm3": 7.402, "youngs_modulus_gpa": 111.643, "mean_coordination": 6.176, "mean_bond_length_angstrom": 2.133, "formation_energy_ev_per_atom": -3.579, "static_dielectric_constant": 20.172, "refractive_index": 2.063, "tauc_gap_ev": 4.91, "bulk_modulus_gpa": 108.439, "shear_modulus_gpa": 42.021, "electronic_dielectric_constant": 4.118, "hse06_gap_between_levels_at_gamma_ev": 4.731, "failures": [], "structure_from_the_learned_potential": {"cubic_cell_side_angstrom": 11.065, "positions_angstrom": {"Hf": [[0.837, 0.502, 2.2], [3.304, 1.482, 10.832], [10.273, 9.823, 10.383], [10.145, 8.427, 2.828], [5.931, 0.295, 6.043], [1.454, 6.582, 3.519], [0.687, 4.317, 6.752], [8.097, 6.995, 10.114], [2.27, 1.615, 5.036], [8.468, 11.008, 3.872], [9.851, 5.002, 0.987], [4.826, 1.135, 3.191], [1.776, 4.253, 0.968]], "O": [[9.238, 2.83, 0.28], [0.084, 0.177, 9.083], [7.39, 3.078, 9.28], [2.758, 5.21, 2.55], [10.508, 4.158, 5.125], [0.046, 3.651, 2.186], [10.436, 10.499, 3.197], [3.751, 3.615, 0.661], [10.48, 2.902, 7.713], [5.529, 5.381, 1.795], [1.123, 8.774, 9.67], [4.764, 2.293, 9.682], [1.19, 8.507, 2.785], [4.21, 0.99, 5.254], [7.647, 10.637, 1.926], [2.115, 2.77, 9.547], [3.254, 7.743, 3.851], [8.468, 10.958, 10.389], [4.707, 4.893, 4.595], [9.916, 6.344, 10.472], [2.711, 0.015, 9.441], [4.873, 10.037, 2.881], [6.538, 7.898, 11.062], [8.99, 6.842, 1.986], [1.787, 5.746, 5.363], [9.048, 1.62, 2.699], [10.741, 5.875, 7.479], [4.156, 8.05, 9.345], [8.083, 7.769, 6.41], [3.336, 2.628, 3.45], [1.494, 0.634, 6.597], [4.729, 7.005, 6.769], [2.42, 10.964, 3.548], [7.464, 6.105, 8.54], [6.582, 0.811, 4.13], [6.41, 7.789, 2.578], [7.696, 10.387, 5.71], [6.815, 1.523, 0.361], [4.27, 1.023, 1.361], [11.045, 9.372, 7.039], [5.1, 9.414, 5.746], [5.778, 10.275, 7.968], [10.542, 0.478, 0.596], [2.828, 9.28, 7.343], [9.021, 8.624, 9.299], [5.012, 10.325, 10.739], [0.602, 1.825, 3.819], [9.198, 1.717, 5.192], [1.561, 2.047, 0.883], [6.678, 1.895, 7.024], [0.27, 4.358, 10.654], [10.21, 8.81, 0.898], [4.652, 4.178, 7.456], [8.491, 8.976, 3.808], [2.325, 3.309, 6.04], [10.644, 6.979, 4.236], [7.745, 5.294, 0.515], [3.817, 8.372, 1.137], [7.398, 6.085, 4.326], [2.619, 5.651, 10.555], [8.758, 4.345, 2.84], [5.767, 2.918, 2.582], [2.116, 10.316, 1.076], [0.543, 5.973, 1.711], [8.113, 4.114, 6.648], [5.348, 5.005, 9.836], [8.695, 0.685, 7.923], [2.24, 5.195, 7.952]], "Ta": [[4.567, 8.754, 7.511], [8.571, 1.11, 0.831], [7.31, 6.141, 2.466], [3.038, 9.24, 2.767], [1.266, 10.387, 7.858], [10.011, 3.106, 3.595], [4.365, 4.167, 2.934], [8.773, 2.264, 6.934]], "Y": [[8.916, 9.517, 7.298], [6.689, 8.207, 4.822], [11.044, 2.243, 10.002], [4.625, 6.601, 0.056], [0.729, 6.427, 9.394], [9.186, 6.055, 5.808], [6.209, 3.572, 0.278], [6.602, 0.888, 9.278]], "Zr": [[3.023, 9.414, 10.475], [6.629, 4.363, 8.068], [3.538, 4.12, 9.236], [6.039, 9.532, 1.183], [3.597, 5.39, 6.199]]}}, "structure_relaxed_by_dft": {"cubic_cell_side_angstrom": 11.056, "positions_angstrom": {"Hf": [[0.84, 0.51, 2.199], [3.303, 1.481, 10.816], [10.272, 9.813, 10.369], [10.133, 8.418, 2.828], [5.931, 0.304, 6.041], [1.446, 6.573, 3.521], [0.692, 4.322, 6.742], [8.093, 6.983, 10.103], [2.272, 1.611, 5.04], [8.467, 11.0, 3.883], [9.845, 5.001, 0.985], [4.822, 1.128, 3.193], [1.772, 4.249, 0.971]], "O": [[9.224, 2.832, 0.302], [0.074, 0.18, 9.067], [7.411, 3.078, 9.262], [2.739, 5.2, 2.562], [10.495, 4.159, 5.129], [0.051, 3.661, 2.191], [10.43, 10.493, 3.19], [3.759, 3.615, 0.706], [10.474, 2.907, 7.72], [5.531, 5.374, 1.789], [1.117, 8.779, 9.645], [4.767, 2.307, 9.685], [1.186, 8.494, 2.791], [4.205, 0.993, 5.254], [7.64, 10.635, 1.935], [2.115, 2.778, 9.555], [3.254, 7.726, 3.856], [8.452, 10.928, 10.386], [4.704, 4.888, 4.567], [9.912, 6.329, 10.465], [2.692, 0.015, 9.44], [4.876, 10.026, 2.873], [6.535, 7.908, 11.027], [8.983, 6.841, 1.972], [1.773, 5.732, 5.361], [9.044, 1.619, 2.702], [10.728, 5.869, 7.477], [4.152, 8.037, 9.336], [8.055, 7.779, 6.406], [3.333, 2.619, 3.456], [1.501, 0.637, 6.605], [4.749, 6.996, 6.737], [2.425, 10.963, 3.546], [7.468, 6.1, 8.521], [6.578, 0.803, 4.131], [6.403, 7.784, 2.556], [7.691, 10.388, 5.71], [6.807, 1.509, 0.355], [4.252, 1.021, 1.365], [11.026, 9.355, 7.012], [5.089, 9.426, 5.74], [5.8, 10.251, 7.964], [10.53, 0.478, 0.591], [2.835, 9.269, 7.339], [9.021, 8.608, 9.291], [4.986, 10.319, 10.733], [0.603, 1.83, 3.82], [9.197, 1.724, 5.196], [1.559, 2.044, 0.888], [6.67, 1.913, 7.023], [0.272, 4.352, 10.643], [10.203, 8.803, 0.896], [4.643, 4.175, 7.434], [8.477, 8.972, 3.806], [2.33, 3.309, 6.04], [10.619, 6.959, 4.224], [7.735, 5.304, 0.511], [3.815, 8.359, 1.136], [7.394, 6.088, 4.325], [2.629, 5.637, 10.546], [8.74, 4.344, 2.838], [5.772, 2.899, 2.575], [2.097, 10.289, 1.089], [0.542, 5.98, 1.699], [8.104, 4.116, 6.639], [5.349, 4.997, 9.821], [8.667, 0.694, 7.929], [2.236, 5.201, 7.94]], "Ta": [[4.583, 8.737, 7.504], [8.565, 1.095, 0.84], [7.308, 6.124, 2.462], [3.036, 9.23, 2.768], [1.263, 10.356, 7.851], [10.002, 3.103, 3.6], [4.354, 4.149, 2.9], [8.766, 2.28, 6.942]], "Y": [[8.894, 9.514, 7.299], [6.661, 8.203, 4.808], [11.024, 2.246, 9.985], [4.625, 6.592, 0.054], [0.734, 6.411, 9.39], [9.169, 6.063, 5.817], [6.212, 3.558, 0.274], [6.615, 0.88, 9.268]], "Zr": [[3.024, 9.402, 10.473], [6.617, 4.36, 8.054], [3.535, 4.122, 9.21], [6.044, 9.517, 1.181], [3.598, 5.383, 6.164]]}}, "run_times": ["melt and quench on the learned potential PET-MAD-S 1.6 (with VASP's single points, to correct its pressure), 6 runs (96 to 102 atoms): 4,889 to 6,079 s each on 4 vCPUs (AMD EPYC).", "r²SCAN+rVV10 relaxation in VASP, 6 runs (96 to 102 atoms): 326 to 1,006 s each on 16 vCPUs (AMD EPYC).", "r²SCAN response to a field in VASP, 4 runs (98 to 102 atoms): 1,701 to 3,411 s each on 16 vCPUs (AMD EPYC).", "r²SCAN+rVV10 force constants in VASP, 4 runs (98 to 102 atoms): 578 to 1,000 s each on 16 vCPUs (AMD EPYC).", "r²SCAN+rVV10 elastic constants in VASP, 6 runs (96 to 102 atoms): 1,036 to 1,556 s each on 16 vCPUs (AMD EPYC).", "HSE06 levels in VASP, 4 runs (98 to 102 atoms): 296 to 450 s each on 16 vCPUs (AMD EPYC).", "r²SCAN optical spectrum in VASP, 4 runs (98 to 102 atoms): 888 to 1,417 s each on 16 vCPUs (AMD EPYC)."]}